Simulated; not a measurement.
{"formula": "SrAuAs2", "space_group": "Cmcm", "property": "Mössbauer parameters", "of": {"nucleus": "197Au"}, "method": {"name": "r²SCAN", "program": "dft", "known_error": "Those of linear gold(I) were 11 to 38% too small, and those of square-planar gold(III) up to 1.9 mm/s off, most of all where the measured one is near zero."}, "notes": ["Spin–orbit coupling is left out, which can move the gradients at and beside Au. In our tests it moved some heavy elements' by next to nothing, and Bi's in Bi₂Se₃ by over half.", "Where the asymmetry is near 1, the signs and Vzz's axis say little."], "values": {"sites": {"Au": {"isomer_shift_mm_per_s": null, "quadrupole_splitting_mm_per_s": -1.42, "Vzz_1e21_V_per_m2": -11.7, "asymmetry": 0.95, "Vzz_axis": "along b (towards a neighbouring As)"}}}, "structure": {"cell": {"a": 4.515, "b": 17.159, "c": 4.877}, "sites": [["Sr", "4c", 0, 0.1059, 0.25], ["Au", "4c", 0, 0.3241, 0.25], ["As", "4c", 0, 0.4733, 0.25], ["As", "4c", 0, 0.7459, 0.25]], "relaxed_in": "r²SCAN", "starting_structure": "a calculated one from the Alexandria database"}, "ground_state": {"method": "r²SCAN", "program": "dft", "energy_above_hull_meV_per_atom": 122, "magnetic_order": "none"}, "notes_on_the_results": {"notes": ["The parameters are for atoms at rest. Velocities are for the γ ray of 77.3 keV. The splitting has the sign of eQVzz, for the ground level's tabulated quadrupole moment Q of +547 mb (Stone, IAEA, INDC(NDS)-0833, 2021).", "At Au the isomer shift comes out as +1.55 mm/s.", "By Löwdin's projections in the DFT code, Au's d orbitals hold 9.58 electrons, and dxy + dx²−y² − (dxz + dyz)/2 − dz² is −0.02, with z along the axis of Vzz. These counts move charge from anions to cations, so they compare only between sites with like neighbours, and to about 0.03 electron. A positive imbalance makes Vzz more positive, but uneven p orbitals, which aren't counted, often outweigh it.", "The isomer shift is against a source in Pt, from the density at the nucleus by a straight line that is fitted to the measured shifts of 12 sites. It misses those by nearly a fifth of their range, so the shift isn't given as a value."]}, "run_times": {"this_property": ["r²SCAN single point with electric field gradients (8 atoms, 2,240 k-points): 2.4 min on 4 vCPUs (Intel Xeon).", "r²SCAN single point with electric field gradients on a coarser k-mesh as a check (8 atoms, 1,080 k-points): 71 s on 4 vCPUs (Intel Xeon).", "r²SCAN single point (8 atoms, 540 k-points): 55 s on 4 vCPUs (Intel Xeon).", "Together these used 18 vCPU-minutes."]}}